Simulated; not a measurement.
{"formula": "Mg3CdTe4", "space_group": "P-43m", "property": "a dopant's or impurity's charge states, levels and formation energy", "of": {"defect": "interstitial Au"}, "series": ["Guests between the atoms in Mg3CdTe4 (P-43m)", "Au between the atoms in different crystals"], "results": {"r²SCAN+rVV10": {"method": {"name": "r²SCAN+rVV10 supercell at one k-point, searched from several starting structures in PBEsol, corrected for its size, and set against HSE06's band edges, with the energies of the states that are stable or nearly so from a larger supercell of 96 atoms", "program": "VASP 6.6.1 for the supercells and the alignment of the band edges, and our DFT code for the host's permittivities, gap in HSE06 and competing phases, with our own scripts for the search, the relaxations and the size correction", "known_error": "As it's run here, against 10 measured levels of interstitials (all in Si or Ge), this method was 0.08 eV off on average, or 7% of the gap (18% at worst), where guessing mid-gap is 27% off. Any that it didn't find in the gap (2) count as at its edge. That passed our mark. As it's run here, against 33 measured levels of 4d and 5d metals on a site (21 in Si or Ge), this method was 0.18 eV off on average, or 14% of the gap (35% at worst), and mostly too high, where guessing mid-gap is 26% off. Any that it didn't find in the gap (5) count as at its edge. That passed our mark. The tests of the method as it's run here weren't blind: the calculation, and our rules for which values count, were refined after results on those cases had been seen, though nothing was fitted to them. Formation energies were checked only for 8 interstitial 3d metals in Si, and were 0.43 eV (16%) from measured ones on average, and mostly too low.", "formation_energies": "They are VASP's, all raised by 0.02 eV, which is our DFT code's difference from it on single points at a charge of +1, each with its own elements. That is because VASP's PAW files here are lighter."}, "values": {"host_band_gap_in_HSE06_eV": 2.75, "stable_charges": [1, -1], "transition_levels": [{"charges": "+1/-1", "above_valence_band_eV": 1.97, "below_conduction_band_eV": 0.78}], "formation_energy_with_fermi_level_at_valence_band_top_eV": {"+2": 0.32, "+1": -0.21, "0": 1.88, "-1": 3.73}, "formation_energy_with_fermi_level_in_mid_gap_eV": 1.16, "growth_for_these_energies": {"favours_the_defect": "most", "chemical_potentials_from_elements_at_0_K_eV": {"Au": 0.0}, "in_equilibrium_with": ["elemental Au"]}, "capture_of_a_carrier": {"charge_before": -1, "captures": "hole", "zero_phonon_line_eV": 1.86, "relaxation_energy_eV": 0.34, "mean_phonon_energy_meV": null, "huang_rhys_factor": null, "classical_barrier_to_nonradiative_capture_eV": null, "emission_peak_if_radiative_eV": 1.52, "emission_width_at_300_K_eV": null}}, "bader_charges": {"method": "Bader's partition of r²SCAN+rVV10's density in our DFT code, on VASP's structures and spins, in units of e. They are usually much smaller than formal charges.", "by_the_cell's_charge": {"+1": {"guest": -0.56, "nearest_neighbours": [{"element": "Mg", "count": 3, "mean_charge": 1.62, "in_the_perfect_crystal": 1.6}, {"element": "Te", "count": 3, "mean_charge": -1.06, "in_the_perfect_crystal": -1.36}]}, "−1": {"guest": -1.09, "nearest_neighbours": [{"element": "Mg", "count": 3, "mean_charge": 1.62, "in_the_perfect_crystal": 1.6}, {"element": "Cd", "count": 1, "mean_charge": 0.65, "in_the_perfect_crystal": 0.62}]}}}, "second_code": {"method": "Our DFT code repeated the stable states in r²SCAN+rVV10 as single points on VASP's structures and spins, with its own PAW files and its own energies of the elements. It then searched each for a lower electronic state, with the spin free and the atoms held. The structures, the band edges, any change in a larger supercell and any hydrogen-like estimate are taken from the first calculation, so those aren't checked.", "levels_above_valence_band": {"(+1/−1)": {"VASP_eV": 1.97, "dft_eV": 1.99, "difference_as_percent_of_the_gap": 0.5}}, "formation_energy_from_the_elements_in_mid_gap": {"VASP_eV": 1.14, "dft_eV": 1.16, "difference_as_percent": 1.9}, "search_by_charge": {"+1": "It found no state more than 0.05 eV lower.", "−1": "It found no state more than 0.05 eV lower."}}, "g0w0": {"method": "Our DFT code ran G₀W₀ from r²SCAN, without spin–orbit coupling, on the host's own cell, with a k-mesh of 3×3×3, and on the defect's closed shells, with the supercell's 48 sites and one k-point. A closed shell's quasiparticle gives the level with the atoms held, and our own code corrects that for the cell's size, taking its charge as a point. VASP's energy of the relaxation that follows is added where an electron leaves, and subtracted where one arrives. A level that takes several electrons at once is the mean of its steps. These levels weren't converged in the cell's size or checked against measurements, and a d or f level can depend strongly on the functional from which G₀W₀ starts.", "host's_gap_eV": 3.29, "levels": {"(+1/−1)": {"r²SCAN+rVV10's_level_as_percent_of_HSE06's_gap": 72, "G₀W₀'s_level_above_its_valence_band_eV": 2.29, "as_percent_of_its_gap": 69, "steps": [{"from_charge": 1, "to_charge": 0, "G₀W₀'s_level_with_the_atoms_held_eV": 2.9, "r²SCAN+rVV10's_relaxation_energy_eV": 0.42}, {"from_charge": -1, "to_charge": 0, "G₀W₀'s_level_with_the_atoms_held_eV": 1.8, "r²SCAN+rVV10's_relaxation_energy_eV": 0.34, "change_in_a_larger_supercell_eV": -0.04}]}}}}, "HSE06": {"method": {"name": "HSE06 supercell at one k-point, with the atoms relaxed from where r²SCAN+rVV10 left them after a search in PBEsol, and corrected for its size, with r²SCAN+rVV10's changes of energy in a larger supercell of 96 atoms", "program": "Our DFT code, after the semilocal runs in VASP 6.6.1, with our own scripts for the search, the relaxations and the size correction", "known_error": "As it's run here, against 9 measured levels of interstitials (all in Si or Ge), this method was 0.13 eV off on average, or 12% of the gap (28% at worst), where guessing mid-gap is 26% off. Any that it didn't find in the gap (2) count as at its edge. That missed our pass mark, since it lacked over a fifth of the levels. It gave no value for 1 more. As it's run here, against 33 measured levels of 4d and 5d metals on a site (21 in Si or Ge), this method was 0.12 eV off on average, or 10% of the gap (32% at worst), and mostly too high, where guessing mid-gap is 26% off. Any that it didn't find in the gap (6) count as at its edge. That passed our mark. The tests of the method as it's run here weren't blind: the calculation, and our rules for which values count, were refined after results on those cases had been seen, though nothing was fitted to them."}, "values": {"host_band_gap_eV": 2.75, "stable_charges": [1, -1], "further_charges_may_be_stable": true, "transition_levels": [{"charges": "+1/-1", "above_valence_band_eV": 2.09, "below_conduction_band_eV": 0.66}]}}, "DD-RSH-CAM": {"method": {"name": "DD-RSH-CAM supercell at one k-point, with the atoms relaxed from where r²SCAN+rVV10 left them after a search in PBEsol, and corrected for its size, with r²SCAN+rVV10's changes of energy in a larger supercell of 96 atoms", "program": "Our DFT code, after the semilocal runs in VASP 6.6.1, with our own scripts for the search, the relaxations and the size correction", "known_error": "As it's run here, against 9 measured levels of interstitials (all in Si or Ge), this method was 0.23 eV off on average, or 20% of the gap (54% at worst), and mostly too high, where guessing mid-gap is 26% off. Any that it didn't find in the gap (2) count as at its edge. That missed our pass mark, since it lacked over a fifth of the levels. It gave no value for 1 more. As it's run here, against 31 measured levels of 4d and 5d metals on a site (21 in Si or Ge), this method was 0.17 eV off on average, or 13% of the gap (32% at worst), and mostly too high, where guessing mid-gap is 25% off. Any that it didn't find in the gap (6) count as at its edge. That passed our mark. It gave no value for 2 more. The tests of the method as it's run here weren't blind: the calculation, and our rules for which values count, were refined after results on those cases had been seen, though nothing was fitted to them."}, "values": {"host_band_gap_eV": 3.35, "stable_charges": [1, -1], "transition_levels": [{"charges": "+1/-1", "above_valence_band_eV": 2.48, "below_conduction_band_eV": 0.88}]}}}, "agreement": "The functionals r²SCAN+rVV10, HSE06 and DD-RSH-CAM agree that this defect can turn positive (a donor level) or negative (an acceptor level), and that it is stable at a charge of +1 and −1. A level counts here however deep it is, and needn't dope the crystal. Further charges may be stable in HSE06. The one level that can be compared is (+1/−1): r²SCAN+rVV10, HSE06 and DD-RSH-CAM put it 72%, 76% and 74% of the way up their gaps, and differ by 4% of the gap. These results aren't independent: the hybrids start from r²SCAN+rVV10's structures and spins, or from each other's, and try no other charge, and r²SCAN+rVV10 takes HSE06's band edges.", "formation_energy_from_the_elements_in_mid_gap": {"about": "The guest comes from its element at 0 K, and any atom that it replaces returns to its own, so no compound limits their chemical potentials. The Fermi level is in the middle of HSE06's gap, and each method has its own lowest charge there. The elements have r²SCAN's structures and magnetic orders in each method, but for weak moments and moves worth under 0.05 eV, and any change that r²SCAN found in a larger supercell is added in each. Unless it's noted otherwise, the r²SCAN and rev-vdW-DF2 values are VASP's, shifted by our DFT code's difference from it on single points in r²SCAN. The HSE06 value comes from the same code and supercells as its levels, with no dispersion forces. The rev-vdW-DF2 value comes from single points in VASP on r²SCAN's structures and spins, at each charge within 0.5 eV of the lowest in r²SCAN. HSE06's and rev-vdW-DF2's formation energies haven't been checked against measurements.", "r²SCAN+rVV10": {"program": "VASP, shifted towards our DFT code", "charge": 1, "energy_eV": 1.16}, "HSE06": {"program": "our DFT code", "charge": 1, "energy_eV": 1.03, "by_charge_with_fermi_level_at_valence_band_top_eV": {"+1": -0.35, "−1": 3.83}}, "rev-vdW-DF2": {"program": "VASP, shifted towards our DFT code", "charge": 1, "energy_eV": 1.11}, "agreement": {"on_the_sign": "they agree", "spread_eV": 0.13, "spread_as_percent_of_the_mean_size": 12}}, "explaining_quantities": {"about": "These are for the first supercell, and the charges that came out stable, except those whose energy is only an estimate. Each functional relaxes from the last one's structure, and stops once it's predicted to gain under 8 meV more (16 in r²SCAN, after its first step), so distances may be a few hundredths of an Å off its own minimum, or still the last one's. One k-point can split bonds that should be equal, by as much as 6% for a soft centre in a narrow gap, and so a splitting of that size doesn't show a real distortion. A guest's move off its site may be false too. Orbitals are Kohn–Sham ones at the supercell's one k-point, which misses the band edges, and count from that functional's own valence-band top with no correction for the cell's charge, so they aren't transition levels. The nearest atoms needn't all be bonded.", "host_band_edges_on_r²SCAN+rVV10's_structure_with_the_mean_potentials_aligned": {"r²SCAN+rVV10": {"valence_band_top_eV": 0.0, "conduction_band_bottom_eV": 2.4}, "HSE06": {"valence_band_top_eV": -0.29, "conduction_band_bottom_eV": 2.46}}, "host_static_permittivity_in_r²SCAN_principal_values": [7.9, 7.9, 7.9], "r²SCAN+rVV10": {"moments_and_shares": "within VASP's atomic spheres", "by_charge": {"+1": {"no_atom_moved_in_this_functional": true, "nearest_atoms_Å": {"Te": [2.73, 2.73, 2.74], "Mg": [2.84, 2.88, 2.88]}, "largest_move_of_a_host_atom_Å": 0.28, "the_cell's_moment_μB": 0, "highest_filled_orbital": {"eV": -0.19, "percent_on_the_guest": 13}, "lowest_empty_orbital": {"eV": 2.25, "percent_on_the_guest": 28}}, "-1": {"nearest_atoms_Å": {"Mg": [2.62, 2.63, 2.64], "Cd": [2.79]}, "largest_move_of_a_host_atom_Å": 0.24, "the_cell's_moment_μB": 0, "highest_filled_orbital": {"eV": 1.31, "percent_on_the_guest": 41}, "lowest_empty_orbital": {"eV": 3.11, "percent_on_the_guest": 3}}}}, "HSE06": {"moments_and_shares": "Hirshfeld's and Voronoi's, in our DFT code", "by_charge": {"+1": {"nearest_atoms_Å": {"Te": [2.74, 2.74, 2.74], "Mg": [2.85, 2.88, 2.88]}, "largest_move_of_a_host_atom_Å": 0.29, "the_cell's_moment_μB": 0, "highest_filled_orbital": {"eV": -0.2, "percent_on_the_guest": 7}, "lowest_empty_orbital": {"eV": 2.77, "percent_on_the_guest": 20}}, "-1": {"no_atom_moved_in_this_functional": true, "nearest_atoms_Å": {"Mg": [2.62, 2.63, 2.64], "Cd": [2.79]}, "largest_move_of_a_host_atom_Å": 0.24, "the_cell's_moment_μB": 0, "highest_filled_orbital": {"eV": 1.49, "percent_on_the_guest": 30}, "lowest_empty_orbital": {"eV": 3.55, "percent_on_the_guest": 3}}}}, "DD-RSH-CAM": {"moments_and_shares": "Hirshfeld's and Voronoi's, in our DFT code", "by_charge": {"+1": {"nearest_atoms_Å": {"Te": [2.73, 2.74, 2.74], "Mg": [2.86, 2.89, 2.89]}, "largest_move_of_a_host_atom_Å": 0.28, "the_cell's_moment_μB": 0, "highest_filled_orbital": {"eV": -0.23, "percent_on_the_guest": 5}, "lowest_empty_orbital": {"eV": 3.4, "percent_on_the_guest": 20}}, "-1": {"no_atom_moved_in_this_functional": true, "nearest_atoms_Å": {"Mg": [2.62, 2.63, 2.64], "Cd": [2.79]}, "largest_move_of_a_host_atom_Å": 0.24, "the_cell's_moment_μB": 0, "highest_filled_orbital": {"eV": 1.67, "percent_on_the_guest": 30}, "lowest_empty_orbital": {"eV": 4.18, "percent_on_the_guest": 3}}}}}, "structure": {"host": {"relaxed_in": "r²SCAN+rVV10", "relaxed_by": "our DFT code", "cell": {"a": 6.458}, "sites": [["Mg", "3c", 0, 0.5, 0.5], ["Cd", "1a", 0, 0, 0], ["Te", "4e", 0.2529, 0.2529, 0.2529]], "starting_structure": "an ordered model of a disordered alloy, made by putting other elements into a structure from the Materials Project or the Crystallography Open Database and relaxing it with the learned potential PET-OMat"}, "defect_in_r²SCAN+rVV10": {"supercell_vectors_Å": [[6.458, -6.458, 6.458], [6.458, -6.458, -6.458], [6.458, 12.917, 0.0]], "the_16_nearest_atoms_from_the_guest_by_charge_Å": {"+1": [["Te", 1.15, 2.21, -1.13], ["Te", -2.21, -1.15, -1.12], ["Te", 1.13, -1.14, 2.22], ["Mg", -0.5, 0.49, -2.75], ["Mg", 2.77, 0.52, 0.54], ["Mg", -0.53, -2.78, 0.54], ["Te", -2.09, 2.08, 2.1], ["Mg", -0.51, 3.76, 0.53], ["Mg", -3.77, 0.5, 0.54], ["Mg", -0.51, 0.52, 3.78], ["Te", 1.11, -1.11, -4.32], ["Te", 1.1, -4.36, -1.06], ["Te", 4.36, -1.09, -1.06], ["Cd", 2.75, -2.74, -2.69], ["Te", -2.06, 2.06, -4.4], ["Te", 4.41, 2.07, 2.13]], "-1": [["Mg", 1.41, 1.52, 1.61], ["Mg", -1.6, 1.53, -1.41], ["Mg", -1.54, -1.48, 1.56], ["Cd", 1.61, -1.66, -1.56], ["Te", -0.06, -0.01, -3.32], ["Te", 3.34, 0.01, 0.1], ["Te", -0.01, -3.41, 0.1], ["Te", -0.09, 3.42, 0.1], ["Te", -3.47, -0.02, 0.08], ["Te", -0.06, -0.02, 3.51], ["Mg", 1.56, 1.63, -4.81], ["Mg", 4.82, 1.65, -1.52], ["Mg", -1.69, -1.64, -4.82], ["Mg", -1.67, -4.86, -1.54], ["Mg", 4.8, -1.64, 1.76], ["Cd", 1.56, 4.92, -1.56]]}}}, "notes": {"on all the methods": ["Charges from +3 to −1 were calculated, in a supercell of 48 atoms whose images lie 11.2 Å apart. There, at one mean-value k-point, away from Γ, VASP relaxed 123 defect structures with PBEsol, and then, with r²SCAN+rVV10, the best at each charge that the defect held. A relaxation stops, often at its first step in the second functional, once it is predicted to gain under 4 meV more in the first or 8 meV in the second (16 after its first step), and that gain is counted. One that runs out of steps may have up to 50 meV left. The size correction (after Kumagai and Oba) uses a static permittivity of 7.9. Of the structures in PBEsol, 84 began from random places, at charges of +2, +1, 0 and −1. An earlier best structure at each such charge was also relaxed further in PBEsol, towards a tolerance of 0.2 meV. Where PBEsol left other forms near the best there, the lowest few were relaxed in r²SCAN+rVV10 too. Last, six in PBEsol began from the best structure of a nearby charge. That stage, with its finds carried to nearby charges, lowered the first supercell's own state by 0.06 eV at +2 and 0.19 eV at −1. Since the first supercell's size can decide between close structures, one more of them, at a charge of +1, was relaxed in r²SCAN+rVV10 in a larger one too. No clearly lower state came of that.", "Only its likeliest places and some random ones were calculated, so a lower one may have been missed.", "A guest that takes a host atom's site, and leaves that atom between the others, can count as this defect too, but the search often misses such forms. The values aren't compared with those of the two as separate defects, which may cost less.", "Only the nearest neighbours are listed, so longer bonds may be left out.", "Every value leaves out spin–orbit coupling, which in r²SCAN+rVV10 narrows the host's gap by 0.26 eV (11%). It is strong in the 5d shell of Au, so any level or spin that involves that shell is less sure.", "The host was relaxed with its symmetry kept. On a coarser k-mesh that both codes took, VASP's gap with the supercell's PAW files differs from our DFT code's in HSE06 by −0.081 eV (−3.0%), and in DD-RSH-CAM by −0.085 eV (−2.5%). The conduction-band bottom is set by our DFT code's gap, so depths below it from VASP's cells would change by as much against VASP's own.", "DD-RSH-CAM's share of exact exchange comes from the electronic permittivity in r²SCAN, and wasn't made self-consistent. Fitted to the screening in the random-phase approximation on r²SCAN's bands, its inverse range is 1.11 Å⁻¹.", "The search can still miss a lower structure. In 91 settled defects of a random sample, twelve further random starting structures at each charge that they held lowered the least energy at some Fermi level by over 0.1 eV in 11, in r²SCAN's first supercell. The median of those falls was 0.4 eV (17% of the gap), and the largest 1.9 eV. Counting unstable charges too, 27 of 424 states fell by over 0.1 eV. This record's search had one more round than was tested there, and how often that still misses a structure wasn't measured.", "At a charge of +2 and −1, the search's last stage replaced its earlier state, for a gain of under 0.5 eV. That earlier state could still be the lower in a larger supercell or a hybrid.", "To scale any error here, 0.1 eV is 3.6% of this crystal's gap in HSE06. The tests and other runs of ours that the methods' notes cite mostly used earlier builds of the programs."], "on r²SCAN+rVV10": ["Aligned by the mean electrostatic potential, HSE06's valence-band top lies 0.29 eV below r²SCAN+rVV10's, and its conduction-band bottom 0.06 eV above r²SCAN+rVV10's, whose gap is 2.40 eV with the supercell's settings. Unless it is said below, a deep level stays put while those edges move, so its depth changes by that edge's shift.", "With r²SCAN+rVV10, VASP also relaxed the states that are stable or nearly so in a larger supercell, of 96 atoms whose images lie 15.8 Å apart, and corrected them likewise. That changed their energies by 0.00 eV at +1, −0.01 eV at 0 and −0.05 eV at −1. The results include those changes, while the structures and the relaxation that follows a capture are the first cell's. Any other charge takes the change of the nearest one that was repeated. Counting from the valence-band top, the first cell alone gave (+1/−1) at 2.00 eV.", "The level (+1/−1) takes more than one electron at once (negative U), and there the charge 0 lies 0.12 eV higher.", "At a charge of +1, it has 3 Te at 2.73 Å and 3 Mg at 2.84 to 2.88 Å. At a charge of −1, it has 3 Mg at 2.63 Å and 1 Cd at 2.79 Å.", "At a charge of −1 the defect can capture a hole from the valence-band top, which frees 1.86 eV. The atoms then rearrange, by 40.2 amu^½ Å in mass-weighted distance, and give 0.34 eV to phonons, so the emission peaks at 1.52 eV. Of that relaxation, 0.08 eV is the correction for the cell's size, mostly for the ions' polarisation beyond it. The motion and its forces are only those within the cell. An atom moves by 1.5 Å or more, even to the nearest copy of the final structure. Any error in HSE06's gap passes into these energies. So this capture's relaxation probably includes a step from one well to another, which one pair of parabolas doesn't describe, and no phonon energy, Huang–Rhys factor, barrier or width is given. This capture is at the level (0/−1), 1.86 eV above the valence-band top and 0.90 eV below the conduction-band bottom. That isn't among the levels above, since the state at a charge of 0 misses being stable by 0.12 eV where it comes nearest. In that state, with one unpaired electron and 31% of the atoms' spin on one Au, it has 4 Te at 2.97 Å and 6 Mg at 3.09 to 3.17 Å. This isn't the light of a transition within Au's own d or f shells, which wasn't calculated. In our tests of an earlier version of this method in GaN, emission peaks were 0.15 to 0.9 eV too low, or 4 to 26% of its gap.", "Where Au has a partly filled d or f shell, its levels are less sure, since r²SCAN misplaces such a shell.", "These numbers aren't settled, and are only for information. With the Fermi level at the valence-band top, the formation energy came out at 1.85 eV at a charge of +3.", "With the Fermi level less than 0.21 eV above the valence-band top its energy is below zero, so it would form until it had pushed the Fermi level back.", "HSE06 often makes so wide a gap too narrow, by a few tenths of an eV or, in the widest, by over 2 eV, so levels may lie further from one edge or both than is given, and one just inside the true gap may be missed. The edges' error also passes into the formation energies of charged states, and of those with a shallow or localised carrier.", "The chemical potentials rest on energies at 0 K in r²SCAN+rVV10, by our DFT code, of the elements, the host and any competing phases, each relaxed within its symmetry and searched for lower magnetic states in small cells. Those phases were picked from lists of known and predicted crystals by earlier calculations and learned potentials' estimates, so one may have been missed. Unmeasured cells that seem to be only the host with a little of the guest weren't counted."], "on HSE06": ["Our DFT code then relaxed the perfect cell and five of the defect's structures in HSE06, on the same lattice but without dispersion forces. The perfect cell's atoms hardly moved. The valence-band top and the gap of 2.75 eV are HSE06's by our DFT code for the crystal's own cell, whose atoms were relaxed likewise, but on a k-mesh and with its symmetry kept. That hardly changed the gap.", "At each structure's end our DFT code searched for a lower electronic state, with the net spin free. The atoms were held in that search, so it can miss a state that is lower only once they have moved. For the states that count it found none more than 0.03 eV lower.", "With r²SCAN+rVV10, VASP also relaxed the states that are stable or nearly so in a larger supercell, of 96 atoms whose images lie 15.8 Å apart, and corrected them likewise. That changed their energies by 0.00 eV at +1, −0.01 eV at 0 and −0.05 eV at −1. HSE06 wasn't run in that cell, and its energies at those charges are given the same changes. Any other charge takes the change of the nearest one that was repeated.", "As the Fermi level rises through the gap, the defect's charge goes from +1 to −1. (+1/−1) lies 2.09 eV above the valence-band top and 0.66 eV below the conduction-band bottom. It takes more than one electron at once, but there the charge 0 lies 0.08 eV higher, so near that a negative U isn't shown.", "Counting from the valence-band top, the study from r²SCAN+rVV10's energies, in the same gap, has (+1/−1) at 1.97 eV.", "At a charge of +1, it has 3 Te at 2.74 Å and 3 Mg at 2.85 to 2.88 Å. At a charge of −1, it has 3 Mg at 2.63 Å and 1 Cd at 2.79 Å.", "The defect's own relaxation in HSE06 gained 0.13 eV at +3, 0.03 eV at +2, 0.01 eV at +1, 0.01 eV at 0 and 0.00 eV at −1.", "The following capture's numbers are only for information, and aren't settled, since one of its two states isn't counted as stable. At a charge of −1 the defect can capture a hole from the valence-band top, which frees 2.01 eV. The atoms then rearrange, by 40.1 amu^½ Å in mass-weighted distance, and give 0.46 eV to phonons, so the emission peaks at 1.55 eV. Of that relaxation, 0.09 eV is the correction for the cell's size, mostly for the ions' polarisation beyond it. The motion and its forces are only those within the cell. An atom moves by 1.5 Å or more, even to the nearest copy of the final structure. Any error in HSE06's gap passes into these energies. So this capture's relaxation probably includes a step from one well to another, which one pair of parabolas doesn't describe, and no phonon energy, Huang–Rhys factor, barrier or width is given. This capture is at the level (0/−1), 2.01 eV above the valence-band top and 0.74 eV below the conduction-band bottom. That isn't among the levels above, since the state at a charge of 0 misses being stable by 0.08 eV where it comes nearest. In that state, with one unpaired electron, it has 4 Te at 2.98 Å and 6 Mg at 3.10 to 3.18 Å.", "Where Au has a partly filled d or f shell, its levels are less sure, since its starting structures and spins come from semilocal functionals, and a hybrid too can misplace such a shell.", "HSE06 often makes so wide a gap too narrow, by a few tenths of an eV or, in the widest, by over 2 eV, so levels may lie further from one edge or both than is given, and one just inside the true gap may be missed."], "on DD-RSH-CAM": ["Our DFT code then relaxed the perfect cell and five of the defect's structures in DD-RSH-CAM, on the same lattice but without dispersion forces. The perfect cell's atoms moved by up to 0.01 Å, which gained 0.00 eV, and the defect's structures were given the same moves beforehand. The valence-band top and the gap of 3.36 eV are DD-RSH-CAM's by our DFT code for the crystal's own cell, whose atoms were relaxed likewise, but on a k-mesh and with its symmetry kept. That narrowed the gap by 0.01 eV. DD-RSH-CAM's share of exact exchange falls from 100% at short range to 18% at long range, which is the inverse of the crystal's electronic permittivity, and is half way between at 0.4 Å.", "At each structure's end our DFT code searched for a lower electronic state, with the net spin free. The atoms were held in that search, so it can miss a state that is lower only once they have moved. For the states that count it found none more than 0.03 eV lower.", "With r²SCAN+rVV10, VASP also relaxed the states that are stable or nearly so in a larger supercell, of 96 atoms whose images lie 15.8 Å apart, and corrected them likewise. That changed their energies by 0.00 eV at +1, −0.01 eV at 0 and −0.05 eV at −1. DD-RSH-CAM wasn't run in that cell, and its energies at those charges are given the same changes. Any other charge takes the change of the nearest one that was repeated.", "As the Fermi level rises through the gap, the defect's charge goes from +1 to −1. (+1/−1) lies 2.48 eV above the valence-band top and 0.88 eV below the conduction-band bottom. It takes more than one electron at once (negative U), and there the charge 0 lies 0.11 eV higher.", "Counting from the valence-band top, the study from r²SCAN+rVV10's energies, in HSE06's gap of 2.8 eV, has (+1/−1) at 1.97 eV. That puts (+1/−1) 0.78 eV below HSE06's conduction-band bottom.", "At a charge of +1, it has 3 Te at 2.74 Å and 3 Mg at 2.86 to 2.89 Å. At a charge of −1, it has 3 Mg at 2.63 Å and 1 Cd at 2.79 Å.", "The defect's own relaxation in DD-RSH-CAM gained 0.13 eV at +3, 0.06 eV at +2, 0.01 eV at +1, 0.02 eV at 0 and 0.00 eV at −1.", "The following capture's numbers are only for information, and aren't settled, since one of its two states isn't counted as stable. At a charge of −1 the defect can capture a hole from the valence-band top, which frees 2.36 eV. The atoms then rearrange, by 40.1 amu^½ Å in mass-weighted distance, and give 0.41 eV to phonons, so the emission peaks at 1.95 eV. Of that relaxation, 0.09 eV is the correction for the cell's size, mostly for the ions' polarisation beyond it. The motion and its forces are only those within the cell. An atom moves by 1.5 Å or more, even to the nearest copy of the final structure. Any error in DD-RSH-CAM's gap passes into these energies. So this capture's relaxation probably includes a step from one well to another, which one pair of parabolas doesn't describe, and no phonon energy, Huang–Rhys factor, barrier or width is given. This capture is at the level (0/−1), 2.36 eV above the valence-band top and 0.99 eV below the conduction-band bottom. That isn't among the levels above, since the state at a charge of 0 misses being stable by 0.11 eV where it comes nearest. In that state, with one unpaired electron, it has 4 Te at 2.97 Å and 6 Mg at 3.11 to 3.19 Å.", "Where Au has a partly filled d or f shell, its levels are less sure, since its starting structures and spins come from semilocal functionals, and a hybrid too can misplace such a shell."]}, "run_times": ["HSE06 single point, with a search for lower states, in our DFT code, 2 runs (48 to 49 atoms): 219 to 224 s each on 8 vCPUs (AMD EPYC).", "HSE06 relaxation, with a search for lower states, in our DFT code, 7 runs (48 to 49 atoms): 130 to 978 s each on 8 vCPUs (AMD EPYC, Intel Xeon).", "HSE06 band edges of the host in our DFT code, 2 runs (8 atoms): 9 to 11 s each on 16 vCPUs (AMD EPYC).", "HSE06 relaxation of the host's own cell in our DFT code (8 atoms): 12 s on 8 vCPUs (Intel Xeon).", "DD-RSH-CAM single point, with a search for lower states, in our DFT code, 2 runs (48 to 49 atoms): 329 to 367 s each on 8 vCPUs (AMD EPYC).", "DD-RSH-CAM relaxation, with a search for lower states, in our DFT code, 7 runs (48 to 49 atoms): 253 to 1,927 s each on 8 vCPUs (AMD EPYC, Intel Xeon).", "DD-RSH-CAM band edges of the host in our DFT code, 2 runs (8 atoms): 10 to 13 s each on 16 vCPUs (AMD EPYC).", "DD-RSH-CAM relaxation of the host's own cell in our DFT code (8 atoms): 51 s on 8 vCPUs (Intel Xeon).", "HSE06 single point of a reference in our DFT code (1 atoms): 9 s on 8 vCPUs (AMD EPYC).", "r²SCAN+rVV10 single point, with a search for lower states, in our DFT code, 3 runs (48 to 49 atoms): 72 to 100 s each on 8 vCPUs (Intel Xeon).", "r²SCAN+rVV10 single point of a reference in our DFT code (1 atoms): 5 s on 8 vCPUs (AMD EPYC).", "G₀W₀ of the host in our DFT code (8 atoms): 24 s on 16 vCPUs (Intel Xeon).", "G₀W₀ of a doped supercell in our DFT code, 2 runs (49 atoms): 95 to 283 s each on 16 vCPUs (AMD EPYC, Intel Xeon)."]}